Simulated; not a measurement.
{"formula": "Y2MgBi", "space_group": "P4/mmm", "property": "magnetic ground state among collinear orders", "method": {"name": "r²SCAN+rVV10", "program": "dft", "known_error": "On metals with no moment on V to Ni or in an f shell in our tests, it told rightly whether a magnet has a net moment or is an antiferromagnet in 4 of 7, gave moments to 7 of 18 that have no magnetic order, and made weak magnets' moments several times too large. Its competing phases and elements may have used any of our builds. Put on one zero, their energies agreed within 0.13 meV per atom in nine of ten, but about one magnetic run in fifty ended in another state."}, "notes": ["The moments are spins alone, and a site's is that within a sphere whose radius is about 0.4 of its atom's shortest bond.", "The values with spin–orbit coupling rest on a further run, with no atom moved and the spins started along c. All the others leave it out.", "r²SCAN+rVV10 can give a metal moments that are too large, or that the real one lacks, and can choose the wrong order."], "caution": "Some of these results are doubtful; see the notes after them.", "values": {"magnetic_order": "antiferromagnetic", "kind_of_order_is_decided_in_this_method": true, "net_moment_μB_per_formula_unit": 0.0, "site_moments_μB": {"Y": [0.28, -0.28]}, "with_spin_orbit": {"sizes_of_spin_moments_μB": {"Y": 0.29}}, "without_it_on_the_same_k_points": {"sizes_of_spin_moments_μB": {"Y": 0.28}}, "list_of_orders": [{"order": "the ground state's order (spins opposed in none of the Y–Y pairs at 3.41 Å and half at 4.04 Å)", "energy_meV_per_magnetic_atom": -9.1}, {"order": "parallel spins", "energy_meV_per_magnetic_atom": 0}, {"order": "spins opposed in none of the Y–Y pairs at 3.41 Å and all at 4.04 Å", "energy_meV_per_magnetic_atom": 1.3}, {"order": "spins opposed in all of the Y–Y pairs at 3.41 Å and half at 4.04 Å", "energy_meV_per_magnetic_atom": 2.2}]}, "structure": {"cell": {"a": 4.039, "c": 6.73}, "sites": [["Y", "2g", 0, 0, 0.2543], ["Mg", "1c", 0.5, 0.5, 0], ["Bi", "1d", 0.5, 0.5, 0.5]], "relaxed_in": "r²SCAN+rVV10", "starting_structure": "a calculated one from the Alexandria database"}, "ground_state": {"method": "r²SCAN+rVV10", "program": "dft", "energy_above_hull_meV_per_atom": 80}, "notes_on_the_results": {"notes": ["By their coarse meshes of k-points, the list's energies can be several meV off.", "Spins are parallel out to 3.42 Å, and opposed in half of the Y–Y pairs at 4.04 Å and in half at 5.22 Å. The spins form alternating (100) layers, 4.0 Å apart.", "This is the lowest state found from 13 collinear starts. The list's distances and energies, per Y, are from rougher runs with fewer k-points, on the structure relaxed from parallel spins. With the two compared states relaxed and with the full k-points, this state lies 9.5 meV per Y below parallel spins. The list leaves out further states, from +2.6 up."]}}